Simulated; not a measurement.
{"formula": "Zr3Ni3PdAs4", "space_group": "Pm", "property": "orbital make-up of the electronic states", "method": {"name": "r²SCAN, with Löwdin's projections of the states", "program": "our DFT code", "known_error": "In our tests on 61 crystals, our DFT code and VASP agreed within 0.05 eV on a centre and 1 point on a share nine times in ten, but another choice of orbitals often changes a share by 10 to 60% of itself, and typically moves a centre by 0.1 eV, or by 0.3 for an early metal's d and 0.7 for a metal's p."}, "notes": ["Our DFT code projects the states on free atoms' orbitals, made orthogonal by Löwdin's method, and our own script averages over energy, so counts and shares are approximate.", "A shell's centre is the mean energy of the middle 80% of its filled states, over all its element's atoms, and its marks are the means around their 10% and 90% points. Its count includes its share of the bonds, so a formally empty shell has one too.", "Energies are from the Fermi level, and states are counted down to −12 eV, or −17 for Zr 4d, As 4s and As 4p. A shell may have gaps between its marks, so its centre is a mean and needn't be a level. Weight in a distant band can pull a mark far out, and the centre too.", "Densities of states are of both spins, and are converged to about 5%, except beside narrow peaks and in dips. Those at the Fermi level are averaged over about 0.1 eV, so beside a steep edge they take in its tail.", "The rest of the states lies in shells that aren't named, such as most elements' outer s, or in no orbital, as between the atoms. Most metals' empty p shells aren't projected on, so their neighbours' counts and shares take in part of that weight."], "values": {"filled_shells": {"Zr 4d": {"electrons_per_atom": 3.1, "centre_eV": -3.04, "lower_mark_eV": null, "upper_mark_eV": -0.7}, "Ni 3d": {"electrons_per_atom": 8.9, "centre_eV": -2.21, "lower_mark_eV": -4.0, "upper_mark_eV": -1.0}, "Pd 4d": {"electrons_per_atom": 9.2, "centre_eV": -3.75, "lower_mark_eV": -5.6, "upper_mark_eV": -1.7}, "As 4s": {"electrons_per_atom": 1.5, "centre_eV": -12.17, "lower_mark_eV": -12.9, "upper_mark_eV": -8.6}, "As 4p": {"electrons_per_atom": 3.8, "centre_eV": -4.31, "lower_mark_eV": -6.3, "upper_mark_eV": -1.4}}, "states_at_the_fermi_level_per_eV_per_atom": 0.16, "mean_states_per_eV_per_atom_in_ranges_from_the_fermi_level": {"−1.5 to 0 eV": 0.62, "−0.3 to 0 eV": 0.16, "0 to 0.3 eV": 0.46, "0 to 1.5 eV": 0.51}, "shares_at_the_fermi_level_percent": {"Zr 4d": 42, "Ni 3d": 32, "As 4p": 16, "Pd 4d": 4, "As 4s": 1, "the rest": 5}, "states_at_the_fermi_level_per_eV_per_atom_of_its_element": {"Zr 4d": 0.24, "Ni 3d": 0.19, "Pd 4d": 0.075, "As 4s": 0.005, "As 4p": 0.07}}, "structure": {"cell": {"a": 6.557, "b": 3.839, "c": 7.324, "beta": 90.05}, "sites": [["Zr", "1a", 0, 0, 0], ["Zr", "1a", 0.4876, 0, 0.8721], ["Zr", "1b", 0.5438, 0.5, 0.4891], ["Ni", "1a", 0.3938, 0, 0.2409], ["Ni", "1b", 0.1793, 0.5, 0.7426], ["Ni", "1b", 0.6421, 0.5, 0.1228], ["Pd", "1a", 0.8773, 0, 0.6106], ["As", "1a", 0.2579, 0, 0.5534], ["As", "1a", 0.7655, 0, 0.2872], ["As", "1b", 0.2753, 0.5, 0.0799], ["As", "1b", 0.7806, 0.5, 0.8163]], "relaxed_in": "r²SCAN", "starting_structure": "a calculated one from the Open Quantum Materials Database"}, "ground_state": {"method": "r²SCAN", "program": "our DFT code", "energy_above_hull_meV_per_atom": 41, "magnetic_order": "none"}, "notes_on_the_results": {"notes": ["Part of Zr 4d lies far down, among the s bands, which pull its lower mark down to −7.8 eV, so that isn't given as a value.", "Within 1.5 eV of the Fermi level the density of states, per eV and atom and averaged over about 0.1 eV, is highest (1.10) at −0.70 eV. Within 1.5 eV of the Fermi level it is lowest (0.14) at −0.05 eV."]}, "run_times": {"this_property": ["Our DFT code, r²SCAN single point with density of states (11 atoms, 270 k-points, 1,530-point k-mesh for the density of states): 80 s on 16 vCPUs (AMD EPYC)."]}}